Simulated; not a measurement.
{"formula": "PbGdCuSe3", "space_group": "Cmcm", "property": "band gap", "method": {"name": "HSE06, without phonons or spin–orbit coupling, but for the values that name the coupling", "program": "dft", "known_error": "In our tests on 56 compounds of Tl, Pb or Bi, HSE06 without spin–orbit coupling missed the measured gap by 0.5 eV on average, and was usually too wide."}, "notes": ["That is with the moments along c, and is only an estimate, since a magnet's band edges may be other states in the two methods.", "Coordinates of k are in the reciprocal axes of the conventional cell.", "The remaining notes are on the crystal's structure and ground state.", "r²SCAN+rVV10 can choose the wrong magnetic order, or give one to a crystal that really has none."], "structure": {"cell": {"a": 4.053, "b": 13.448, "c": 10.639}, "sites": [["Pb", "4c", 0, 0.2428, 0.25], ["Gd", "4a", 0, 0, 0], ["Cu", "4c", 0, 0.5308, 0.25], ["Se", "4c", 0, 0.9212, 0.25], ["Se", "8f", 0, 0.3581, 0.5688]], "relaxed_in": "r²SCAN+rVV10", "starting_structure": "a calculated one, made by putting other elements into a structure from the Materials Project or the Crystallography Open Database and relaxing it with the learned potential PET-OMat"}, "values": {"band_gap_eV": 2.03, "gap_type": "indirect", "valence_top_at": "Γ", "conduction_bottom_at": "zone-boundary point k = (0.5, 0.5, 0)", "least_direct_gap_eV": 2.11, "least_direct_gap_at": "zone-boundary point k = (0, 1, 0)", "band_gap_with_spin_orbit_eV": 1.66}, "ground_state": {"method": "r²SCAN+rVV10", "program": "dft", "energy_above_hull_meV_per_atom": 2, "band_gap_eV": 1.51, "band_gap_with_spin_orbit_eV": 1.14, "magnetic_order": "antiferromagnetic"}, "notes_on_the_results": {"notes": ["The gap with spin–orbit coupling is HSE06's, less the 0.37 eV that the coupling takes from the gap in r²SCAN+rVV10 on this structure."]}, "run_times": {"this_property": ["HSE06 single point with band energies (12 atoms, 24 k-points, bands at 5 k-points, spin-polarised): 89 s on 16 vCPUs (Intel Xeon)."]}}